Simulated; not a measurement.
{"series": "Mn in conducting nitrides, on a metal's site", "what_changes": "the host", "about": "These values are gathered from the members' own records, and the series may have further members that aren't given here. A pair of members is compared in the methods that have both. The methods disagree on it if two put it in opposite orders, each by more than any stated margin, and it's otherwise too close to tell if one is within that margin. Signs are counted likewise. A percentage is null where the mean size is within the margin. Agreement between methods doesn't show that they're right.", "quantities": [{"quantity": "the solution energy from the guest's element, with the replaced atom going to its own pure element, in eV", "methods_and_checks": ["Calculated in the DFT code at 0 K, at r²SCAN's structures, which began from a learned potential's search. The other methods are single points. These solution energies haven't been checked against measurements."], "members": [{"member": "TiN (Ti site)", "PBEsol": 3.65, "RPBE": 3.07, "optB86b-vdW": 3.48}, {"member": "Ti₂AlN (Al site)", "r²SCAN": 0.96, "PBEsol": 1.47, "RPBE": 1.12, "optB86b-vdW": 1.37}, {"member": "Ti₂AlN (Ti site)", "r²SCAN": 1.79, "PBEsol": 2.06, "RPBE": 1.81, "optB86b-vdW": 1.98}, {"member": "Ti₂N (Ti site)", "r²SCAN": 1.73, "PBEsol": 1.78, "RPBE": 1.63, "optB86b-vdW": 1.73}, {"member": "ordered TiAlN₂ (Al site)", "r²SCAN": 1.27, "PBEsol": 1.9, "RPBE": 1.51, "optB86b-vdW": 1.83}, {"member": "ordered TiAlN₂ (Ti site)", "r²SCAN": 2.67, "PBEsol": 3.18, "RPBE": 2.75, "optB86b-vdW": 3.05}, {"member": "ordered Ti₂CN (Ti site)", "r²SCAN": 3.11, "PBEsol": 3.33, "RPBE": 3.08, "optB86b-vdW": 3.28}, {"member": "V₂N (V site)", "r²SCAN": 1.22, "PBEsol": 1.26, "RPBE": 1.16, "optB86b-vdW": 1.22}, {"member": "hexagonal VN (V site)", "r²SCAN": 2.32, "PBEsol": 1.92, "RPBE": 1.97, "optB86b-vdW": 1.96}, {"member": "ZrN (Zr site)", "r²SCAN": 2.52, "PBEsol": 3.68, "RPBE": 2.9, "optB86b-vdW": 3.42}, {"member": "Nb₂N (Nb site)", "r²SCAN": 1.3, "PBEsol": 1.8, "RPBE": 1.45, "optB86b-vdW": 1.68}, {"member": "Nb₄N₃ (Nb site)", "r²SCAN": 1.23, "PBEsol": 2.04, "RPBE": 1.51, "optB86b-vdW": 1.84}, {"member": "hexagonal NbN (Nb site)", "r²SCAN": 2.09, "PBEsol": 2.42, "RPBE": 2.07, "optB86b-vdW": 2.35}, {"member": "tetragonal Mo₂N (Mo site)", "note": "Its own record lists a doubt.", "r²SCAN": -0.59, "PBEsol": 0.08, "RPBE": -0.3, "optB86b-vdW": -0.06}, {"member": "HfN (Hf site)", "r²SCAN": 1.96, "PBEsol": 3.14, "RPBE": 2.3}, {"member": "Ta₂N (Ta site)", "r²SCAN": 1.22, "PBEsol": 1.74, "RPBE": 1.36, "optB86b-vdW": 1.61}, {"member": "Ta₄N₅ (Ta site)", "r²SCAN": 1.51, "PBEsol": 2.57, "RPBE": 1.88, "optB86b-vdW": 2.31}, {"member": "Ta₅N₆ (Ta site)", "note": "Its own record lists a doubt.", "r²SCAN": 0.18, "PBEsol": 1.46, "RPBE": 0.74, "optB86b-vdW": 1.19}, {"member": "ordered Ta₄N₃ (Ta site)", "note": "Its own record lists a doubt.", "r²SCAN": 0.67, "PBEsol": 1.56, "RPBE": 0.92, "optB86b-vdW": 1.31}, {"member": "ordered TiTaN₂ (Ta site)", "r²SCAN": 0.56, "PBEsol": 1.95, "RPBE": 1.16, "optB86b-vdW": 1.62}, {"member": "ordered TiTaN₂ (Ti site)", "r²SCAN": 2.28, "PBEsol": 3.33, "RPBE": 2.64, "optB86b-vdW": 3.12}, {"member": "ε-TaN (Ta site)", "note": "Its own record lists a doubt.", "r²SCAN": 1.57, "PBEsol": 2.05, "RPBE": 1.65, "optB86b-vdW": 1.94}, {"member": "θ-TaN (Ta site)", "r²SCAN": 1.97, "PBEsol": 2.29, "RPBE": 1.91, "optB86b-vdW": 2.21}, {"member": "NbO-type WN (W site)", "r²SCAN": 0.92, "PBEsol": 0.94, "RPBE": 0.84, "optB86b-vdW": 0.88}, {"member": "tetragonal W₂N (W site)", "note": "Its own record lists a doubt.", "r²SCAN": -0.67, "PBEsol": -0.18, "RPBE": -0.5, "optB86b-vdW": -0.26}]}, {"quantity": "the migration barrier of the guest and a vacancy as a pair, along the easiest direction, in eV"}, {"quantity": "the activation energy at a fixed concentration of vacancies, in eV"}, {"quantity": "the binding energy of the lowest pair of the guest and a vacancy, positive where they attract, in eV"}]}